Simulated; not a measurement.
{"fragment": "CH2C(CH)CH2", "formula": "C4H5", "face": "Ru(10-15)", "about": "Part of a network of reactions for the thermal atomic layer deposition of Ru on itself. The slab was cut from the crystal at rev-vdW-DF2's lattice (a = 2.711, c = 4.276 Å), and is 7.2 Å thick, with its lowest 50% of atoms held. It has narrow (0001) terraces, between steps of both close-packed sorts. In rev-vdW-DF2's tests of this slab with Cl, CO and an adatom, a finer k-mesh than the energies' moved an energy of adsorption by up to 0.01 eV (0.6%), a wider cell (where the site was the same) by 0.01 eV (0.6%), and more held layers by 0.13 eV (7.0%), where the percentages are of those energies' mean size.", "method": "Plane-wave PAW DFT. rev-vdW-DF2 made the structures and vibrations, from starts that learned potentials proposed, and r²SCAN+rVV10, optB88-vdW and RPBE are single points on those structures. optB88-vdW is close kin to rev-vdW-DF2, so their agreement shows little, and RPBE has no dispersion, so it binds large fragments too weakly. A star marks what is adsorbed. Each fragment is alone in its cell on a clean face, where a film that grows is crowded and rough. Energies are electronic, with no zero-point energy unless they say so. The slab is Ru80, with its lowest 40 atoms held, in a cell of 1.35 nm² by 22.5 Å, with a dipole correction. Its k-mesh is 2×2 shifted for structures and 3×3 for energies, which are extrapolated from a Gaussian smearing of 0.2 eV. Each energy had a search for lower electronic states. rev-vdW-DF2's also tested for a magnet, and the other methods have spin only where it found one. Free molecules and solids were relaxed in rev-vdW-DF2 too, in cells and meshes of their own, and each method has one cutoff for them and the slab. Atoms count as bonded within 1.22 times the sum of their covalent radii plus 0.1 Å, and hollows of different stacking aren't told apart. Wavenumbers are with the slab held still, so by the reduced mass the stretch of a bond to one of its atoms is too low, by up to about half where that atom is much the lighter.", "search": "The learned potential PET-MAD relaxed 112 starts, which were made by docking it at random sites. It then tried 64 changes to the lowest. Another learned potential relaxed 144 more starts. DFT relaxed 4 of the proposed structures.", "known_errors": ["Against 9 binding energies of H, O and small molecules on Ru, Rh and Ir, derived from measurements, the mean absolute error was 0.33 eV (29% of the mean size) in rev-vdW-DF2, 0.49 (43%) in r²SCAN+rVV10, 0.33 (29%) in optB88-vdW and 0.29 (25%) in RPBE. In rev-vdW-DF2, all of them were too strong. RPBE's error is mostly that of NH₃ and two alkanes, which it binds too weakly or not at all. In rev-vdW-DF2, 7 differences between them of over 0.2 eV (0.61 on average) were 25% off, and 100% had the right sign. So rev-vdW-DF2 missed our pass mark (0.2 eV and 25%, with differences under 50% off and 85% right in sign). Trends between faces are barely tested. No measured case had a halogen, a precursor or a large ligand, or was on Mo or a compound.", "A random 75 early fragments were searched again, about three times as hard and from another seed. In rev-vdW-DF2 that found a state over 0.1 eV lower (3% of a mean formation energy) in 6 of them, by at most 0.8 eV. The larger ones among them had had about 50 to 65 starts on PET-MAD, where later ones have 112."], "first_starts_that_became_something_else_on_PET-MAD": {"cyclo[C(CH2)CH2CH]*": 3, "cyclo[C(CH)CH2CH2]*": 2, "CH2CH2CCH*": 1}, "formation_energy_eV": {"reaction": "4 CH4(g) → CH2C(CH)CH2* + 5.5 H2(g)", "rev-vdW-DF2": 2.22, "r²SCAN+rVV10": 2.43, "optB88-vdW": 2.4, "RPBE": 3.91, "range": "1.69 eV, 62% of their mean size (0.21 eV without RPBE)", "signs": "agree"}, "in_rev-vdW-DF2": {"bonded": "C to 3 Ru; H to 1 Ru; C to 2 Ru; C to 1 Ru (×2)", "bonds_to_the_slab_Å": {"C1–Ru(s)": [2.1, 2.1, 2.14], "H2–Ru(s)": [1.78], "C3–Ru(s)": [2.44, 2.44], "C4–Ru(s)": [2.11], "C7–Ru(s)": [2.11]}, "own_bonds_Å": {"C1–H2": 1.25, "C1–C3": 1.49, "C3–C4": 1.46, "C4–H5": 1.1, "C4–H6": 1.1, "C3–C7": 1.46, "C7–H8": 1.1, "C7–H9": 1.1}, "bader_charge_e": -0.73, "bader_charges_e": {"C1": -0.45, "H2": -0.01, "C3": -0.08, "C4": -0.17, "H5": 0.03, "H6": 0.04, "C7": -0.17, "H8": 0.03, "H9": 0.04}, "work_function_eV": {"clean": 4.87, "with_it": 4.6}, "d_band_centre_of_the_bonded_atoms_when_clean_eV": -1.45, "largest_move_of_a_slab_atom_Å": 0.1, "wavenumbers_cm-1": "135 194 244 348 388 400 428 482 564 566 641 672 844 852 912 967 975 1223 1244 1345 1386 1396 1762 2976 2979 3056 3058", "poses_and_their_eV_above_it_on_the_structures_mesh": [["C to 3 Ru; H to 1 Ru; C to 2 Ru; C to 1 Ru (×2)", 0.0], ["C to 3 Ru; C to 1 Ru (×3)", 0.32], ["C to 2 Ru (×2); C to 1 Ru (×2); H to 1 Ru", 0.43]], "structure_Å": "C1 0.00 0.00 0.09; H2 -1.03 -0.11 0.79; C3 1.04 0.11 1.15; C4 1.35 1.43 1.69; H5 2.00 1.45 2.57; H6 0.52 2.14 1.71; C7 1.62 -1.11 1.68; H8 2.26 -1.00 2.57; H9 0.96 -1.99 1.70; Ru(s) 0.14 1.41 -1.46; Ru(s) 0.44 -1.35 -1.46; Ru(s) -1.97 -0.21 -0.71; Ru(s) 2.46 1.66 -0.10; Ru(s) 2.75 -1.10 -0.10"}, "run_times": ["a search for a fragment's poses with the learned potential PET-MAD (89 atoms): 407 s on 16 vCPUs (Intel Xeon).", "relaxations with a learned potential, and not DFT (89 atoms): 22 s on one shared H100.", "rev-vdW-DF2 relaxation of a slab, 5 runs (80 to 89 atoms): 45 to 278 s each on 16 vCPUs (AMD EPYC, Intel Xeon).", "rev-vdW-DF2 single point on a slab, with a search for lower electronic states, 3 runs (80 to 89 atoms): 29 to 407 s each on 16 vCPUs (AMD EPYC).", "r²SCAN+rVV10 single point on a slab, with a search for lower electronic states, 2 runs (80 to 89 atoms): 156 to 442 s each on 16 vCPUs (AMD EPYC, Intel Xeon).", "optB88-vdW single point on a slab, with a search for lower electronic states, 2 runs (80 to 89 atoms): 54 to 59 s each on 16 vCPUs (AMD EPYC).", "RPBE single point on a slab, with a search for lower electronic states, 2 runs (80 to 89 atoms): 37 to 69 s each on 16 vCPUs (AMD EPYC, Intel Xeon).", "rev-vdW-DF2 force constants of an adsorbate by finite differences in the DFT code, 2 runs (89 atoms): 585 to 1,136 s each on 16 vCPUs (AMD EPYC, Intel Xeon)."]}